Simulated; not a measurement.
{"formula": "BN", "space_group": "Fmm2", "property": "Seebeck coefficient against doping and temperature", "of": {"carriers": "electrons"}, "method": {"name": "Boltzmann equation at a constant relaxation time, on HSE06's bands with spin–orbit coupling, as our own script fitted them to its levels and r²SCAN's", "program": "The DFT code and BoltzTraP2 26.3.1", "known_error": "In our only tests with gaps over 1 eV in r²SCAN, on three oxides and TiCoSb, whose gaps reach 2.2 eV, it fell short of all 14 measured coefficients, typically by a third."}, "notes": ["BoltzTraP2 interpolated the bands from 732 k-points that symmetry leaves distinct, and misses further points near the edges by about 1 meV.", "Each mass is that of one parabolic band with as many electrons and the same conductivity or Seebeck coefficient.", "The values without an axis are for grains of all orientations side by side.", "While one sign of carrier conducts, the coefficient depends on how the relaxation time changes with energy, and not on its length. The second set of values has scattering in proportion to the density of states, which in doped crystals missed measurements by more, nearly always falling short, and sometimes had the wrong sign.", "The highest power factor is sought among the dopings of 10¹⁷ to 10²¹ per cm³ that give the coefficient the carriers' own sign, and leave the Fermi level within 0.5 eV of the gap.", "Doping only moves the Fermi level in the static crystal's bands, which is crude at 10²¹ per cm³. Phonon drag and polarons are left out, and whether the crystal can be so doped or so heated isn't calculated.", "The remaining notes are on the crystal's structure and ground state.", "The gap in r²SCAN+rVV10 is typically 20 to 30% too narrow, by our tests."], "structure": {"cell": {"a": 2.502, "b": 6.586, "c": 4.327}, "sites": [["B", "4a", 0, 0, 0], ["N", "4a", 0, 0, 0.3335]], "relaxed_in": "r²SCAN+rVV10", "starting_structure": "a calculated one from the Materials Project"}, "values": {"net_doping_per_cm3": [1e+18, 1e+19, 1e+20, 1e+21], "seebeck_coefficient_microvolt_per_K": {"300 K": [-446, -253, -92, -24], "600 K": [-538, -341, -159, -47], "900 K": [-592, -395, -206, -70]}, "seebeck_coefficient_with_scattering_by_density_of_states_microvolt_per_K": {"300 K": [-397, -208, -63, -9], "600 K": [-488, -293, -118, -18], "900 K": [-540, -343, -158, -28]}, "seebeck_coefficient_by_axis_microvolt_per_K": {"a": {"300 K": [-444, -250, -89, -15], "600 K": [-531, -335, -151, -30], "900 K": [-581, -383, -193, -50]}, "b": {"300 K": [-447, -253, -93, -24], "600 K": [-538, -342, -159, -48], "900 K": [-593, -396, -207, -71]}, "c": {"300 K": [-447, -253, -92, -24], "600 K": [-538, -341, -159, -48], "900 K": [-593, -396, -207, -72]}}, "conductivity_over_relaxation_time_1e18_per_ohm_m_s": {"300 K": [0.061, 0.61, 6.0, 54], "600 K": [0.06, 0.6, 5.9, 53], "900 K": [0.059, 0.59, 5.8, 52]}, "conductivity_over_relaxation_time_by_axis_1e18_per_ohm_m_s": {"a": {"300 K": [0.012, 0.12, 1.2, 7.9], "600 K": [0.012, 0.12, 1.1, 7.7], "900 K": [0.011, 0.11, 1.1, 7.4]}, "b": {"300 K": [0.04, 0.4, 3.9, 36], "600 K": [0.039, 0.39, 3.9, 35], "900 K": [0.038, 0.38, 3.8, 35]}, "c": {"300 K": [0.13, 1.3, 13, 120], "600 K": [0.13, 1.3, 13, 120], "900 K": [0.13, 1.3, 13, 120]}}, "fermi_level_above_the_conduction_band_bottom_eV": {"300 K": [-0.07, 0.0, 0.11, 0.47], "600 K": [-0.19, -0.07, 0.09, 0.47], "900 K": [-0.34, -0.16, 0.05, 0.46]}, "conductivity_mass_in_electron_masses": {"300 K": [0.46, 0.46, 0.47, 0.53], "600 K": [0.47, 0.47, 0.48, 0.53], "900 K": [0.48, 0.48, 0.48, 0.54]}, "seebeck_mass_in_electron_masses": {"300 K": [0.69, 0.7, 0.7, 0.79], "600 K": [0.7, 0.71, 0.71, 0.79], "900 K": [0.72, 0.72, 0.73, 0.8]}, "highest_power_factor_over_relaxation_time_1e10_W_per_m_K2_s": {"300 K": 5.4, "600 K": 15, "900 K": 28}, "doping_at_that_power_factor_per_cm3": {"300 K": 5e+19, "600 K": 2e+20, "900 K": 3e+20}, "seebeck_coefficient_at_that_power_factor_microvolt_per_K": {"300 K": -128, "600 K": -128, "900 K": -126}, "gap_of_these_bands_eV": 4.68}, "ground_state": {"method": "r²SCAN+rVV10", "program": "dft", "energy_above_hull_meV_per_atom": 0, "magnetic_order": "none"}, "notes_on_the_results": {"notes": ["The bands are r²SCAN's, corrected by a fit to HSE06's own levels at 119 k-points. Near the edges the fit misses a point that is left out of it by about 1 meV, on average.", "The bands have a gap of 4.68 eV, against a gap of 3.94 eV in r²SCAN with spin–orbit coupling.", "Within 0.3 eV of their bottom, the conduction bands have minima at the zone-boundary point k = (0, 1, 1) (one valley). Here k is in the reciprocal axes of the conventional cell. Valleys with a barrier of under 15 meV between them count as one."]}, "run_times": {"this_property": ["r²SCAN single point, 2 runs (2 atoms): 2 s (480 k-points) and 3 s (1,920 k-points) on 4 vCPUs (Intel Xeon).", "r²SCAN single point with band energies, 2 runs (2 atoms, 480 k-points): 1 s (bands at 18 k-points) and 3 s (bands at 499 k-points) on 4 vCPUs (Intel Xeon).", "r²SCAN+SOC single point with band energies, 5 runs (2 atoms, 480 k-points): from 3 s (bands at 71 k-points) to 9 s (bands at 251 k-points) on 4 vCPUs (AMD EPYC), summing to 28 s.", "Gaussian-process model of a hybrid's correction to the bands, 3 runs: 1 to 2 s each on 4 vCPUs (AMD EPYC), summing to 4 s.", "HSE06+SOC single point with band energies, 2 runs (2 atoms, 360 k-points, light settings): 37 s (bands at 28 k-points) and 37 s (bands at 20 k-points) on 16 vCPUs.", "BoltzTraP2, band interpolation and Boltzmann transport (2 atoms, 4 bands, 732 irreducible k-points): 32 s on 4 vCPUs (AMD EPYC).", "BoltzTraP2, band interpolation and search for valleys (2 atoms, 4 bands, 732 irreducible k-points): 28 s on 4 vCPUs (AMD EPYC).", "Together these used 26 vCPU-minutes."]}}